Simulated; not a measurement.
{"defect": "a regular O atom, as a place where a carrier may trap itself", "place": "0.3 Å into the amorphous HfO₂ from interface 1, amorphous HfO₂ under amorphous SiO₂", "stack": "amorphous HfO₂ on amorphous SiO₂", "series": ["regular sites of one stack as traps, in a stack of amorphous HfO₂ on amorphous SiO₂"], "model": "The clean cell has 225 atoms and is 11.0 × 11.0 Å in the plane. It repeats 12 Å of amorphous HfO₂ and 12 Å of amorphous SiO₂, with no vacuum. The periodic stack has 12 Å of amorphous HfO₂ and 12 Å of amorphous SiO₂, with two abrupt interfaces and no hydrogen. Both glasses were melted and quenched together, with walls to keep their cations from mixing, on the learned potential NEP89, and then annealed on the learned potential PET-MAD, while a restraint kept the layers from polarising along the normal. This one was chosen from 12 that r²SCAN relaxed, by their energies, gaps, built-in fields and odd coordinations. r²SCAN aged it by keeping whichever of 441 local disturbances lowered it, and relaxed its atoms and its period at a fixed area. It is one model of many possible local structures.", "method": "Plane-wave PAW DFT in our DFT code, with waves that fade out about a cutoff of 510 eV and end at 561, the one k-point (¼, ¼, ¼) and 0.01 eV of Gaussian smearing. The meta-GGA r²SCAN and the screened hybrid HSE06 each relaxed all the atoms, at a fixed lattice. The learned potential PET-MAD, which knows no charge, relaxed 40 starts near this site and proposed 8 forms. Rough neutral single points, and then the relaxed states' orbitals, suggested which charges could be stable with the Fermi level between about -0.8 and 6.6 eV on HSE06's scale below. No charge past ±4 was tried, nor past ±2 in a cell that differs from the clean one only by an O atom or an added H. r²SCAN relaxed the likeliest forms, and some that were built by rule, with the charge +2, +1 or 0. In each charge that it held, it also relaxed any new form among the lowest two that another learned potential found from those forms and 32 or more distortions. That search had two rounds, whose starts and forms are counted together, repeats included. The second had more and other distortions, and handed up to twice as many forms to r²SCAN. HSE06 relaxed the lowest of them and further starts, with the charge +1 or 0. Each charge's lowest state was then solved again, in every functional, with a free spin and a search for lower electronic states. A charge counts only if it stays at the defect. Its periodic images are removed by this study's own solution of Komsa and Pasquarello's model, with a Gaussian charge and a fitted dipole between layers of calculated permittivity, lined up at the far atoms. As a check, HSE06 relaxed each state again in a cell of twice the area, without that search. A layer's band edges are calculated apart, in the same functional on a k-mesh, and lined up by the potential at its inner atoms. They are the bulk material's, and lack a thin layer's confinement, though a monolayer's are those of the lone sheet. A crystal's have r²SCAN's shift from spin–orbit coupling, which nothing else has, and a glass's lie in the tails of its bands. No energy has vibrations or temperature.", "known_errors": "Against 10 measured levels of dangling bonds at Si and SiC under SiO₂, HSE06 was 0.58 eV off on average (28% of the gap). That failed our check, as it did no better between like cases than predicting no change. On Si its +1/0 levels were on average 0.31 eV too low (28%), and its 0/−1 levels 0.13 eV too high (12%). On SiC those of a C adatom over a second-layer C, which may not be the measured centre, were 2.01 eV too high (62%). Against 46 measured levels of main-group defects in bulk crystals, placed in the middle of such stacks' channels, HSE06 gave a value for 43, and was 0.13 eV off on average (7% of the gap). That missed our marks, but beat predicting no change between like cases. Against 24 measured levels of transition metals placed likewise, HSE06 was 0.18 eV off on average (13% of the gap). That passed our check. Against 9 measured levels in insulators, which are less surely assigned, HSE06 gave a value for 7, and was 0.54 eV off on average (8% of the insulator's calculated gap), mostly too low. That missed our marks, but beat predicting no change between like cases. Against 36 measured valence offsets at insulators, HSE06 was 0.73 eV off on average (36% of their size), mostly too low. That missed our marks, but beat predicting no change between like cases. HSE06's isotropic hyperfine couplings were a median of 22% from 9 measured ones. That missed our marks, but beat predicting no change between like cases. This stack's HSE06 barrier for holes from amorphous HfO₂ into amorphous SiO₂, as a mean over its interfaces, is 0.37 eV (36%) under the median of 2 laboratories' measurements. A 4×4 k-mesh moved r²SCAN's formation energies of seven defects by up to 0.03 eV (about 1%) in a stack on Si that is 12 Å wide, and a Si vacancy's by 0.18 eV (about 5%) in one of 11 Å. The search for forms had one round unless the method says two, and it can miss a lower one, above all in a glass. After one round, a harder search put some charge over 0.1 eV lower in r²SCAN in 18 of 70 random defects, by 0.55 eV on average (19% of those formation energies) and up to 1.3. After two, a third round did so in 8 of 50 others, by 0.47 eV on average (23% of those formation energies) and up to 1.0. A state with fewer than two unpaired electrons had our DFT code's light search for lower electronic states, and its standard one lowered none of 180 such states. In 139 defects, VASP's r²SCAN levels on the same structures differed by 0.02 eV on average (0.8% of the first layer's HSE06 gap).", "notes": ["The clean stack has this site as it stands, so the formation energies are only those of charging or reshaping it.", "None of the other charges that were tried gave HSE06 a deep level in that range. This cell can't show a shallow level."], "conventions": "Edges, levels and orbitals count from each functional's own valence edge of amorphous HfO₂, where that layer comes nearest to the defect. A formation energy has the Fermi level there. Atoms keep their numbers in the clean stack. The near atoms' places count from the defect's centre, with z across the layers. Each is at its periodic image nearest that, so a bond may cross the cell's edge. An IAO charge is an atom's charge in our DFT code's intrinsic atomic orbitals.", "the_site_in_the_clean_stack_in_HSE06": {"atoms": [{"atom": "O71", "bonds_angstrom": ["Si 1.591", "Hf 2.035"], "bond_angles_degrees": [124.6], "iao_charge": -0.89}]}, "band_edges_eV": {"HSE06": {"amorphous HfO₂": {"valence": 0.0, "conduction": 5.55}, "amorphous SiO₂": {"valence": -0.83, "conduction": 6.64}}, "HISS": {"amorphous HfO₂": {"valence": 0.0, "conduction": 6.36}, "amorphous SiO₂": {"valence": -0.93, "conduction": 7.61}}, "TASK": {"amorphous HfO₂": {"valence": 0.0, "conduction": 5.32}, "amorphous SiO₂": {"valence": -0.85, "conduction": 7.65}}, "r²SCAN": {"amorphous HfO₂": {"valence": 0.0, "conduction": 4.44}, "amorphous SiO₂": {"valence": -0.75, "conduction": 5.62}}}, "lowest held charges as the Fermi level rises through the gap of amorphous HfO₂": {"HSE06": ["0"], "HISS": ["0"], "TASK": ["0"], "r²SCAN": ["0"]}, "charge_states": [{"charge": "0", "formation_energy_eV": {"HSE06": 0.0, "HISS": 0.0, "r²SCAN": 0.0}, "in_HSE06": {"net_spin_moment_mu_B": 0, "atoms": [{"atom": "O71", "bonds_angstrom": {"Si131": 1.59, "Hf19": 2.035}, "bond_angles_degrees": [124.6], "iao_charge": -0.89, "iao_charge_in_the_clean_stack": -0.89}], "largest_move_of_a_host_atom_angstrom": {"within 5 Å": 0.0, "beyond": 0.0}, "included_correction_for_periodic_images_eV": 0.0, "near_atoms_angstrom": {"O71": [0.0, 0.0, 0.0], "Si131": [-0.58, 0.41, 1.42], "Hf19": [1.43, 1.04, -1.01], "O83": [-1.72, 1.56, 1.07], "O61": [-1.27, -0.78, 2.25], "O76": [0.47, 1.16, 2.41], "O100": [0.81, -0.15, -2.63], "O209": [2.37, 1.27, 0.68], "O47": [0.08, 2.63, -1.26], "O193": [-2.05, 0.95, -2.1], "Si148": [2.08, 0.97, 2.22], "O177": [0.86, -2.95, -1.02], "Hf8": [-1.19, -0.61, -2.95], "O91": [-2.1, -2.02, -1.72], "O198": [3.1, -0.37, -1.41], "Hf23": [-1.93, 2.71, -0.92], "O88": [0.67, -2.47, 2.38]}}, "change of HSE06's formation energy in a cell of twice the area, eV": 0.0}], "charges_tried_and_not_held": {"HSE06": {"+1": "the charge or a change of bonds went elsewhere in the stack"}, "r²SCAN": {"+2": "the charge or a change of bonds went elsewhere in the stack", "+1": "a hole lay in the stack's own filled states, wholly or in part"}}, "run_times": ["r²SCAN relaxation in our DFT code, 7 runs (225 atoms): 109 to 664 s each on 16 vCPUs (AMD EPYC, Intel Xeon).", "search of the defect's forms with the learned potential PET-MAD, 2 runs (225 atoms): 232 s each on 16 vCPUs (AMD EPYC).", "r²SCAN single point with a search for lower states in our DFT code, 2 runs (225 atoms): 203 to 319 s each on 16 vCPUs (AMD EPYC, Intel Xeon).", "r²SCAN rough single points on the proposed forms in our DFT code (225 atoms): 175 s on 16 vCPUs (Intel Xeon).", "relaxations with a learned potential, and not DFT, 2 runs (225 atoms): 8 to 12 s each on one shared H100.", "HSE06 relaxation in our DFT code (225 atoms): 633 s on 16 vCPUs (AMD EPYC).", "HSE06 single point with a search for lower states in our DFT code, 2 runs (225 atoms): 47 to 48 s each on one H200.", "HSE06 relaxation in our DFT code, 3 runs (225 to 450 atoms): 15 to 59 s each on one H200.", "HISS single point with a search for lower states in our DFT code, 2 runs (225 atoms): 62 to 75 s each on one H200.", "TASK single point with a search for lower states in our DFT code, 2 runs (225 atoms): 191 to 327 s each on 16 vCPUs (AMD EPYC).", "HSE06 relaxation in our DFT code (450 atoms): 43 s on one H100."]}